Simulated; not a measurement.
{"formula": "BaGa2Al2", "space_group": "P4/nmm", "property": "orbital make-up of the electronic states", "method": {"name": "r²SCAN, with Löwdin's projections of the states", "program": "our DFT code", "known_error": "In our tests on 61 crystals, our DFT code and VASP agreed within 0.05 eV on a centre and 1 point on a share nine times in ten, but another choice of orbitals often changes a share by 10 to 60% of itself, and typically moves a centre by 0.1 eV, or by 0.3 for an early metal's d and 0.7 for a metal's p."}, "notes": ["Our DFT code projects the states on free atoms' orbitals, made orthogonal by Löwdin's method, and our own script averages over energy, so counts and shares are approximate.", "A shell's centre is the mean energy of the middle 80% of its filled states, over all its element's atoms, and its marks are the means around their 10% and 90% points. Its count includes its share of the bonds, so a formally empty shell has one too.", "Energies are from the Fermi level, and states are counted down to −17 eV. A shell may have gaps between its marks, so its centre is a mean and needn't be a level. Weight in a distant band can pull a mark far out, and the centre too.", "Densities of states are of both spins, and are converged to about 5%, except beside narrow peaks and in dips. Those at the Fermi level are averaged over about 0.1 eV, so beside a steep edge they take in its tail.", "The rest of the states lies in shells that aren't named, such as most elements' outer s, or in no orbital, as between the atoms. Most metals' empty p shells aren't projected on, so their neighbours' counts and shares take in part of that weight.", "The empty d shell of Ba is projected on for the shares, and not for the counts.", "The d shell of Ba is wide enough to take in part of the neighbours' states, so its weight at the Fermi level can be too high.", "These states are calculated without spin–orbit coupling, which would split Ba 5p."], "caution": "The crystal's structure or ground state is in some doubt; see the notes after the results.", "values": {"filled_shells": {"Ba 5p": {"electrons_per_atom": 5.9, "centre_eV": -13.67, "lower_mark_eV": -13.8, "upper_mark_eV": -12.2}, "Ga 4s": {"electrons_per_atom": 1.1, "centre_eV": -6.53, "lower_mark_eV": -9.0, "upper_mark_eV": -2.6}, "Ga 4p": {"electrons_per_atom": 2.5, "centre_eV": -2.91, "lower_mark_eV": -7.5, "upper_mark_eV": -0.8}, "Al 3p": {"electrons_per_atom": 2.2, "centre_eV": -3.4, "lower_mark_eV": -8.8, "upper_mark_eV": -0.9}}, "states_at_the_fermi_level_per_eV_per_atom": 0.2, "mean_states_per_eV_per_atom_in_ranges_from_the_fermi_level": {"−1.5 to 0 eV": 0.36, "−0.3 to 0 eV": 0.18, "0 to 0.3 eV": 0.25, "0 to 1.5 eV": 0.36}, "shares_at_the_fermi_level_percent": {"Ga 4p": 36, "Al 3p": 28, "Ba 5d": 17, "Ga 4s": 5, "the rest": 14}, "states_at_the_fermi_level_per_eV_per_atom_of_its_element": {"Ba 5d": 0.17, "Ga 4s": 0.027, "Ga 4p": 0.18, "Al 3p": 0.14}}, "structure": {"origin_choice": 2, "cell": {"a": 4.544, "c": 10.983}, "sites": [["Ba", "2c", 0.25, 0.25, 0.2474], ["Ga", "2a", 0.75, 0.25, 0], ["Ga", "2c", 0.25, 0.25, 0.6319], ["Al", "2b", 0.75, 0.25, 0.5], ["Al", "2c", 0.25, 0.25, 0.873]], "relaxed_in": "r²SCAN", "starting_structure": "a calculated one from the Alexandria database"}, "ground_state": {"method": "r²SCAN", "program": "our DFT code", "energy_above_hull_meV_per_atom": 16, "magnetic_order": "none"}, "notes_on_the_results": {"notes": ["Within 1.5 eV of the Fermi level the density of states, per eV and atom and averaged over about 0.1 eV, is highest (0.58) at the lower end of that range. Within 1.5 eV of the Fermi level it is lowest (0.15) at −0.10 eV.", "The remaining notes are on the crystal's structure and ground state.", "The crystal lies 16 meV per atom above another structure of this formula, one from the Materials Project in space group I4/mmm."]}, "run_times": {"this_property": ["Our DFT code, r²SCAN single point with density of states, 2 runs (10 atoms, 256 k-points, 1,350-point k-mesh for the density of states): 30 to 31 s each on 16 vCPUs (Intel Xeon).", "Of these, the runs added for the analysis of the shells (methods run: r²SCAN) used 8.0 vCPU-minutes.", "Of these, the runs added for the analysis of the Fermi level (methods run: r²SCAN) used 8.3 vCPU-minutes.", "A calculation may also rest on runs that weren't added for it."]}}